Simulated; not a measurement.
{"formula": "Ba2Pt4Ga3Al", "space_group": "P-4m2", "property": "Bader charges", "method": {"name": "r²SCAN, with Bader's analysis of the density", "program": "our DFT code", "known_error": "In our tests on over 100 crystals, our DFT code's and VASP's mean charges of an element differed by 0.01 e in the median, and by about 0.3 e at most, in perchlorates, where our DFT code's match a calculation with all the electrons."}, "notes": ["Sites are numbered by element in the order of the structure's list, and are given only where an element's atoms differ by 0.05 e or more.", "A Bader charge is not an oxidation state: in a salt it's usually smaller, and in an alloy it also counts how the atoms share the space.", "Our own script averages the atoms' charges, and gives any maximum of the density on a bond between two like atoms of a non-metal or metalloid to those atoms.", "Electrons between the atoms, as in an electride, count as an atom's unless the density has a maximum there.", "The values leave out spin–orbit coupling."], "structure": {"cell": {"a": 4.459, "c": 10.567}, "sites": [["Ba", "2g", 0, 0.5, 0.245], ["Pt", "1a", 0, 0, 0], ["Pt", "1b", 0.5, 0.5, 0], ["Pt", "2g", 0, 0.5, 0.6234], ["Ga", "1c", 0.5, 0.5, 0.5], ["Ga", "2g", 0, 0.5, 0.8811], ["Al", "1d", 0, 0, 0.5]], "relaxed_in": "r²SCAN", "starting_structure": "a calculated one from the Alexandria database"}, "values": {"mean_charges_e": {"Ba": 1.29, "Pt": -1.42, "Ga": 0.47, "Al": 1.69}, "charges_of_unlike_sites_e": {"Pt1": -0.94, "Pt2": -0.95, "Pt3": -1.9}, "mean_basin_volumes_Å3": {"Ba": 23.9, "Pt": 27.0, "Ga": 15.1, "Al": 8.9}}, "ground_state": {"method": "r²SCAN", "program": "our DFT code", "energy_above_hull_meV_per_atom": 66, "magnetic_order": "none"}, "run_times": {"this_property": ["Our DFT code, r²SCAN single point with Bader charges (10 atoms, 432 k-points): 44 s on 4 vCPUs (AMD EPYC)."]}}